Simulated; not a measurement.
{"formula": "V4Mo2O13", "space_group": "P1", "property": "a calculation that gave no result", "of": {"calculation": "a switching path"}, "method": {"name": "a switching path, for the crystal as relaxed in r²SCAN+U (U = 1 eV on V and 2.7 eV on Mo)", "program": "The DFT code for the ground state"}, "notes": ["Those differ slightly, which adds to the error of any difference between the runs, and can by itself fail a check.", "The remaining notes are on the crystal's structure and ground state.", "In our tests on oxides, the gap in r²SCAN with a U missed measured ones by 0.5 eV on average, and was about as often too wide as too narrow.", "r²SCAN+U can choose the wrong magnetic order, or give one to a crystal that really has none."], "caution": "The crystal's structure or ground state is in some doubt; see the notes after the results.", "structure": {"cell": {"a": 5.064, "b": 5.226, "c": 9.137, "alpha": 99.43, "beta": 89.63, "gamma": 98.81}, "sites": [["V", "1a", 0, 0, 0], ["V", "1a", 0.1394, 0.7737, 0.6768], ["V", "1a", 0.5086, 0.2395, 0.2517], ["V", "1a", 0.7331, 0.1103, 0.6195], ["Mo", "1a", 0.0408, 0.718, 0.3205], ["Mo", "1a", 0.4609, 0.5124, 0.9103], ["O", "1a", 0.0115, 0.912, 0.5005], ["O", "1a", 0.2089, 0.4558, 0.3297], ["O", "1a", 0.2061, 0.9255, 0.1949], ["O", "1a", 0.2867, 0.321, 0.0391], ["O", "1a", 0.2827, 0.778, 0.8833], ["O", "1a", 0.4775, 0.3031, 0.7445], ["O", "1a", 0.4722, 0.8203, 0.6048], ["O", "1a", 0.602, 0.1795, 0.4139], ["O", "1a", 0.7123, 0.597, 0.2584], ["O", "1a", 0.7369, 0.122, 0.1122], ["O", "1a", 0.7894, 0.6347, 0.9693], ["O", "1a", 0.9353, 0.0217, 0.7832], ["O", "1a", 0.9712, 0.4698, 0.6383]], "relaxed_in": "r²SCAN+U (U = 1 eV on V and 2.7 eV on Mo)", "starting_structure": "a calculated one from the Open Quantum Materials Database"}, "ground_state": {"method": "r²SCAN+U", "program": "dft", "energy_above_hull_meV_per_atom": 101, "magnetic_order": "ferromagnetic", "kind_of_order_is_decided_in_this_method": false}, "notes_on_the_results": {"notes": ["The polarisation would be the change from a reference, a non-polar structure halfway to the reversed crystal, and each one that DFT was given couldn't be relaxed, or changed too far as it relaxed. The search found only far references, which take a large shear, or a shift of over 1.2 Å for some atom or 0.56 Å as a root mean square. A real crystal may well not switch by so long a route. Of four far references that were found, DFT was given only the two that a learned potential, PET-OMat, chose after relaxing each itself. No value here is the potential's.", "The remaining notes are on the crystal's structure and ground state.", "The magnetic order is undecided, since the lowest states are too close to rank with confidence.", "The gap depends on the order: in r²SCAN+U and on the same k-points, another state, with opposed spins and no net moment, has a gap that is 0.16 eV wider."]}, "run_times": {"this_calculation": ["The learned potential PET-OMat, screening of polarisation-switching paths (19 atoms, 4 paths): 41 s on 4 vCPUs (AMD EPYC).", "r²SCAN+U relaxation, with its SCF unconverged (19 atoms, 90 k-points, spin-polarised): 2.8 min on 16 vCPUs (AMD EPYC).", "r²SCAN+U relaxation (19 atoms, 90 k-points, spin-polarised, 38 steps): 45 min on 32 vCPUs (AMD EPYC).", "r²SCAN+U relaxation, 9 runs (19 atoms, spin-polarised): from 16 s (80 k-points, 2 steps) to 4.7 min (90 k-points, 28 steps) on 16 vCPUs (AMD EPYC), summing to 20 min.", "r²SCAN+U single point, 4 runs (19 atoms, spin-polarised): from 27 s (168 k-points) to 90 s (440 k-points) on 16 vCPUs (AMD EPYC), summing to 3.5 min.", "Together these used 31 vCPU-hours."]}}